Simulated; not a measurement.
{"formula": "Eu2Cu(SO4)2(OH)4", "space_group": "P2_1/c", "property": "band gap", "method": {"name": "HSE06, without phonons or spin–orbit coupling", "program": "dft", "known_error": "In our tests on 44 magnetic insulators of 3d metals, HSE06 missed the measured gap, mostly an edge of absorption, by 0.7 eV on average, and was usually too wide."}, "notes": ["HSE06 can hold up moments and open a false gap in a compound of more than divalent copper that is really a metal.", "HSE06 with spin–orbit coupling isn't set up here for magnets.", "Spin–orbit coupling, which is left out, splits a partly filled f shell, and may change this gap markedly.", "Coordinates of k are in the reciprocal axes of the conventional cell.", "The remaining notes are on the crystal's structure and ground state.", "r²SCAN can make the volume of a compound of divalent Eu 5% too small. It also binds trivalent Eu too weakly, by about 0.6 eV for each Eu atom beyond its usual error, in our test against measurement.", "r²SCAN can give a metal moments that are too large, or that the real one lacks, and can choose the wrong order."], "caution": "The crystal's structure or ground state is in some doubt; see the notes after the results.", "structure": {"cell": {"a": 6.384, "b": 6.846, "c": 10.782, "beta": 98.36}, "sites": [["Eu", "4e", 0.0763, 0.005, 0.3217], ["Cu", "2a", 0, 0, 0], ["H", "4e", 0.2382, 0.7137, 0.6152], ["H", "4e", 0.2754, 0.6106, 0.394], ["S", "4e", 0.36, 0.1734, 0.6303], ["O", "4e", 0.097, 0.6792, 0.63], ["O", "4e", 0.1261, 0.6467, 0.3788], ["O", "4e", 0.2067, 0.0487, 0.5448], ["O", "4e", 0.2474, 0.202, 0.742], ["O", "4e", 0.3982, 0.1432, 0.0699], ["O", "4e", 0.4464, 0.5616, 0.8314]], "relaxed_in": "r²SCAN", "starting_structure": "a measured one from the Crystallography Open Database"}, "values": {"band_gap_eV": 1.46, "gap_type": "direct", "valence_top_at": "Γ", "conduction_bottom_at": "Γ", "least_direct_gap_eV": 1.46, "band_gap_with_spin_orbit_eV": null}, "ground_state": {"method": "r²SCAN", "program": "dft", "energy_above_hull_meV_per_atom": 0, "band_gap_eV": 0.0, "magnetic_order": "ferromagnetic", "kind_of_order_is_decided_in_this_method": false}, "notes_on_the_results": {"notes": ["Both edges belong to the majority spin.", "The conduction bands are as low at the zone-boundary point k = (0.5, 0.5, 0), to within 0.01 eV.", "The structure was relaxed as a metal's, since r²SCAN leaves it no gap.", "The remaining notes are on the crystal's structure and ground state.", "Its Eu has a moment of about 6 μB, which marks it as trivalent, or nearly so. The real trivalent ion has no moment in its ground state, since its orbital moment, which is left out here, cancels its spin. r²SCAN also puts its one empty majority-spin 4f level at or just above the Fermi level, which closes any real gap or makes it far too narrow.", "The magnetic order is undecided, since the lowest states are too close to rank with confidence.", "The ground state's Fermi level lies about 0.3 eV above a gap of about 0.3 eV, with 2 electrons between them for every 42 atoms, and about 0.4 eV below a gap of about 0.6 eV, with 4 holes between them for every 42 atoms. r²SCAN puts europium's filled 4f states too high, which often closes a gap, and then makes its magnetic order unreliable. In that functional the crystal's electrons nearly fill whole bands, so the real one may well be a semiconductor."]}, "run_times": {"this_property": ["HSE06 single point with band energies (42 atoms, 36 k-points, bands at 12 k-points, spin-polarised): 2.8 min on 32 vCPUs (AMD EPYC)."]}}